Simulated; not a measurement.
{"formula": "In", "space_group": "I4/mmm", "property": "relaxed structure and ground state", "method": {"name": "LDA", "program": "dft", "in_general": "The crystal is relaxed with density functional theory in a plane-wave PAW code, using LDA, the local density approximation, with spin. DFT starts from a learned potential's guess (PET-MAD or PET-OMat) where that lies near the starting structure, and from the starting structure too where the guess goes far. A few collinear magnetic orders are tried wherever a moment survives, and the relaxation keeps the starting symmetry unless such an order lowers it. All this is at 0 K, for perfectly ordered crystals, without zero-point energy, spin–orbit coupling, a Hubbard U or long-range dispersion forces."}, "values": {"volume_Å3_per_atom": 24.58, "density_g_per_cm3": 7.76, "formation_energy_eV_per_atom": 0.0, "band_gap_eV": 0.0, "magnetic_order": "none"}, "structure": {"cell": {"a": 3.165, "c": 4.908}, "sites": [["In", "2a", 0, 0, 0]], "relaxed_in": "LDA", "starting_structure": "a measured one from the Crystallography Open Database", "before_relaxation": {"space_group": "I4/mmm", "cell": {"a": 3.251, "c": 4.947}, "sites": [["In", "2a", 0, 0, 0]]}}, "measured": ["Measured at an unlisted temperature: a = 3.251 Å and c = 4.947 Å (Moshopoulou et al., Acta Crystallographica B, 2006; COD 2100456). The relaxed volume is 6.0% smaller."], "notes_on_the_results": {"notes": ["Relaxed In: space group I4/mmm, 1 atom in the primitive cell, 24.58 Å³ per atom, 7.76 g/cm³", "Neighbours: In has 12 In (4 at 3.17 and 8 at 3.32 Å) [cuboctahedron].", "Formation energy: 0.000 eV per atom, from tetragonal In (space group I4/mmm).", "Magnetism: no moments survive from a start with parallel spins.", "Band gap (LDA): none, so it is a metal. The density of states at the Fermi level, averaged over about 0.1 eV, is 0.40 per eV per atom."]}, "run_times": {"this_calculation": ["LDA single point (1 atom, 432 k-points, spin-polarised): 2 s on 4 vCPUs (Intel Xeon).", "LDA relaxation, 2 runs (1 atom): 26 s (16×16×16 k-mesh, 7 steps) and 50 s (8,100 k-points, 6 steps) on 4 vCPUs (Intel Xeon).", "LDA single point with band energies (1 atom, 2,000 k-points, bands at 657 k-points): 7 s on 4 vCPUs (Intel Xeon).", "Together these used 5.7 vCPU-minutes."]}}